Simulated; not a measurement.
{"formula": "Ca4Te3Br2", "space_group": "C2/m", "property": "electric field gradients and quadrupole couplings", "method": {"name": "r²SCAN+rVV10", "program": "dft", "known_error": "In our tests on 74 crystals, 83 quadrupole couplings of various elements lay typically 10% from the measured ones, and within 25% four times in five, though small ones can be far off."}, "notes": ["The gradients are for atoms at rest. Vzz is the tensor's principal value of largest size. A coupling is the size of eQVzz/h, for the isotope's tabulated quadrupole moment Q (Stone, IAEA, INDC(NDS)-0833, 2021). A site's number counts its element's sites in the structure's order.", "Spin–orbit coupling is left out, which can move the gradients at and beside Te. In our tests it moved some heavy elements' by next to nothing, and Bi's in Bi₂Se₃ by over half.", "The remaining notes are on the crystal's structure and ground state.", "The gap in r²SCAN+rVV10 is typically 20 to 30% too narrow, by our tests.", "With spin–orbit coupling a gap in r²SCAN+rVV10 is usually too narrow, so it needn't be nearer the real one than the gap without."], "structure": {"cell": {"a": 14.814, "b": 4.428, "c": 11.018, "beta": 123.61}, "sites": [["Ca", "4i", 0.22, 0, 0.3033], ["Ca", "4i", 0.3993, 0, 0.0991], ["Te", "2a", 0, 0, 0], ["Te", "4i", 0.1809, 0, 0.783], ["Br", "4i", 0.3777, 0, 0.6198]], "relaxed_in": "r²SCAN+rVV10", "starting_structure": "a calculated one from the Alexandria database"}, "values": {"sites": {"Ca1": {"Vzz_1e21_V_per_m2": -0.38, "asymmetry": 0.77, "isotope": "43Ca", "quadrupole_coupling_size_MHz": 0.379, "highest_NQR_line_MHz": 0.076}, "Ca2": {"Vzz_1e21_V_per_m2": 0.73, "asymmetry": 0.11, "isotope": "43Ca", "quadrupole_coupling_size_MHz": 0.716, "highest_NQR_line_MHz": 0.153}, "Te1": {"Vzz_1e21_V_per_m2": 0.9, "asymmetry": 0.41}, "Te2": {"Vzz_1e21_V_per_m2": -1.12, "asymmetry": 0.55}, "Br": {"Vzz_1e21_V_per_m2": 4.22, "asymmetry": 0.78, "Vzz_axis": "towards a neighbouring Ca", "isotope": "79Br", "quadrupole_coupling_size_MHz": 31.5, "highest_NQR_line_MHz": 17.3}}}, "ground_state": {"method": "r²SCAN+rVV10", "program": "dft", "energy_above_hull_meV_per_atom": 44, "magnetic_order": "none"}, "notes_on_the_results": {"notes": ["By Löwdin's projections, Br's p orbital along the axis of Vzz holds 1.81 electrons, and the two across it 1.84 each on average. These counts move charge from anions to cations, so they compare only between sites with like neighbours, and to about 0.03 electron. In our tests an imbalance of under 0.2 electron followed the gradient poorly."]}, "run_times": {"this_property": ["r²SCAN+rVV10 single point with electric field gradients (9 atoms, 144 k-points): 10 s on 16 vCPUs (Intel Xeon).", "r²SCAN+rVV10 single point (9 atoms, 144 k-points): 5 s on 16 vCPUs (AMD EPYC).", "Together these used 4.0 vCPU-minutes."]}}